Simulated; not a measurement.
{"formula": "Ce2RuZn4", "space_group": "P4/nmm", "property": "magnetic moments under pressure", "method": {"name": "r²SCAN, from cells of slightly less and more volume with the shape and atoms relaxed, at 0 K", "program": "dft", "known_error": "In our tests of r²SCAN on three strongly magnetic metals, the net moment's fall with pressure was within 12% of the measured one in two of them, but three times too small in YFe₂, and in 29 crystals whose d ln m/d ln V was 1 or more, another meta-GGA found no magnetic order in half, and typically differed by a factor of two in the rest."}, "notes": ["The remaining notes are on the crystal's structure and ground state.", "r²SCAN leaves the 4f electron of trivalent Ce at the Fermi level, which can make an insulator a metal. A partly filled 4f shell has several states in r²SCAN, and a calculation can end in one that is up to 0.1 eV per atom above the lowest.", "r²SCAN can give a metal moments that are too large, or that the real one lacks, and can choose the wrong order."], "caution": "Some of these results are doubtful; see the notes after them.", "values": {"log_moment_slope_with_log_volume": null, "hydrostatic_bulk_modulus_GPa": null}, "structure": {"origin_choice": 2, "cell": {"a": 7.143, "c": 5.164}, "sites": [["Ce", "2a", 0.75, 0.25, 0], ["Ce", "2c", 0.25, 0.25, 0.2166], ["Ru", "2b", 0.75, 0.25, 0.5], ["Zn", "8j", 0.0665, 0.0665, 0.7047]], "relaxed_in": "r²SCAN", "starting_structure": "a calculated one from the Materials Project"}, "ground_state": {"method": "r²SCAN", "program": "dft", "energy_above_hull_meV_per_atom": 0, "magnetic_order": "antiferromagnetic", "kind_of_order_is_decided_in_this_method": false}, "notes_on_the_results": {"notes": ["Under pressure the cell has a strain that costs next to nothing, so no slope is given.", "Its elastic constants didn't settle whether the structure is mechanically stable, and these results are for it with its symmetry kept.", "The remaining notes are on the crystal's structure and ground state.", "The magnetic order is undecided, since the states that were compared may fill their orbitals differently."]}, "run_times": {"this_property": ["r²SCAN relaxation in a fixed cell, with its SCF unconverged, 2 runs (28 atoms, 192 k-points, spin-polarised): 8.4 to 10 min each on 16 vCPUs (AMD EPYC).", "r²SCAN relaxation in a fixed cell, 2 runs (28 atoms, 192 k-points, spin-polarised): 55 min (5 steps) and 1.9 h (12 steps) on 32 vCPUs (AMD EPYC).", "r²SCAN relaxation in a fixed cell, 3 runs (28 atoms, 192 k-points, spin-polarised): from 31 min (11 steps) to 43 min (12 steps) on 16 vCPUs (AMD EPYC), summing to 1.9 h.", "Together these used 126 vCPU-hours."]}}